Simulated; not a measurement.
{"formula": "ZrCoGe", "space_group": "Pnma", "property": "magnetic moments under pressure", "method": {"name": "r²SCAN, from cells of slightly less and more volume with the shape and atoms relaxed, at 0 K", "program": "dft", "known_error": "In our tests of r²SCAN on three strongly magnetic metals, the net moment's fall with pressure was within 12% of the measured one in two of them, but three times too small in YFe₂, and in 29 crystals whose d ln m/d ln V was 1 or more, another meta-GGA found no magnetic order in half, and typically differed by a factor of two in the rest."}, "notes": ["The remaining notes are on the crystal's structure and ground state.", "r²SCAN can give a metal moments that are too large, or that the real one lacks, and can choose the wrong order."], "caution": "The crystal's structure or ground state is in some doubt; see the notes after the results.", "values": {"log_moment_slope_with_log_volume": 2.36, "hydrostatic_bulk_modulus_GPa": 148}, "structure": {"cell": {"a": 6.542, "b": 4.03, "c": 7.104}, "sites": [["Zr", "4c", 0.0017, 0.25, 0.2061], ["Co", "4c", 0.3511, 0.25, 0.9308], ["Ge", "4c", 0.2229, 0.25, 0.6004]], "relaxed_in": "r²SCAN", "starting_structure": "a calculated one from the Materials Project"}, "ground_state": {"method": "r²SCAN", "program": "dft", "energy_above_hull_meV_per_atom": 0, "magnetic_order": "antiferromagnetic"}, "notes_on_the_results": {"notes": ["With 2% less and more volume (steps of 0.02 in ln V), and the shape and atoms relaxed, in the same magnetic order, the pressure changes by +3.10 and −2.82 GPa, which is a bulk modulus of 148 GPa. Each 1% of volume changes a by 0.36%, b by 0.40% and c by 0.24%.", "The integral of the spin density's size, which is 0.50 μB per atom, changes by −4.78% when squeezed and by +4.65% when stretched, so d ln m/d ln V is 2.36.", "The remaining notes are on the crystal's structure and ground state.", "Learned potentials relaxed some other structures of this formula and put them higher, and DFT didn't calculate them, so one may still be lower."]}, "run_times": {"this_property": ["r²SCAN relaxation in a fixed cell, 8 runs (12 atoms, 450 k-points, spin-polarised): from 35 s (2 steps) to 82 s (4 steps) on 16 vCPUs (AMD EPYC), summing to 7.5 min."]}}